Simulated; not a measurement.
{"formula": "Y3SbO7", "space_group": "Cmcm", "property": "spin–orbit splittings at the band edges", "method": {"name": "r²SCAN with spin–orbit coupling", "program": "dft", "known_error": "In our tests on 11 semiconductors with no atom heavier than tellurium, r²SCAN's split-off energies were typically 5% under the measured ones (in Carrier and Wei, arXiv:cond-mat/0403409), while its gaps are usually too narrow, and its spin splittings have had only one test against measurement (Sakano et al., arXiv:1205.3005)."}, "notes": ["The bands, and so the gap, were made self-consistent with spin–orbit coupling, with no atom moved.", "The crystal has an inversion, which with time reversal keeps every level twofold, so no band's spins are split.", "Coordinates of k are in the reciprocal axes of the conventional cell.", "The remaining notes are on the crystal's structure and ground state.", "The gap in r²SCAN is typically 20 to 30% too narrow, by our tests."], "caution": "The crystal's structure or ground state is in some doubt; see the notes after the results.", "structure": {"cell": {"a": 7.421, "b": 10.495, "c": 7.462}, "sites": [["Y", "4a", 0, 0, 0], ["Y", "8g", 0.2343, 0.2657, 0.25], ["Sb", "4b", 0, 0.5, 0], ["O", "4c", 0, 0.1377, 0.25], ["O", "4c", 0, 0.4321, 0.25], ["O", "4c", 0, 0.8704, 0.25], ["O", "16h", 0.196, 0.3755, 0.53]], "relaxed_in": "r²SCAN", "starting_structure": "a calculated one from the Materials Project"}, "values": {"r²SCAN_gap_without_the_coupling_eV": 3.84, "r²SCAN_gap_with_the_coupling_eV": 3.84, "valence_top_at": "zone-boundary point k = (0, 1, 0)", "conduction_bottom_at": "Γ", "valence_spin_splitting_meV": 0, "valence_spin_splitting_coefficient_α_eV_Å": 0, "conduction_spin_splitting_meV": 0, "conduction_spin_splitting_coefficient_α_eV_Å": 0}, "ground_state": {"method": "r²SCAN", "program": "dft", "energy_above_hull_meV_per_atom": 0, "magnetic_order": "none"}, "notes_on_the_results": {"notes": ["Without the coupling, neither edge is a threefold level that lies clear of the other bands, so no split-off energy is given.", "The remaining notes are on the crystal's structure and ground state.", "Learned potentials relaxed some other structures of this formula and put them higher, and DFT didn't calculate them, so one may still be lower."]}, "run_times": {"this_property": ["r²SCAN+SOC single point with band energies (22 atoms, 36 k-points, with a search for the band edges): 3.2 min on 16 vCPUs (AMD EPYC)."]}}